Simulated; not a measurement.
{"formula": "AuAlTe2", "space_group": "I-42m", "property": "spin–orbit splittings at the band edges", "method": {"name": "r²SCAN with spin–orbit coupling", "program": "dft", "known_error": "In our tests on 11 semiconductors with no atom heavier than tellurium, r²SCAN's split-off energies were typically 5% under the measured ones (in Carrier and Wei, arXiv:cond-mat/0403409), while its gaps are usually too narrow, and its spin splittings have had only one test against measurement (Sakano et al., arXiv:1205.3005)."}, "notes": ["The bands, and so the gap, were made self-consistent with spin–orbit coupling, with no atom moved.", "Coordinates of k are in the reciprocal axes of the conventional cell.", "The remaining notes are on the crystal's structure and ground state.", "The gap in r²SCAN+rVV10 is typically 20 to 30% too narrow, by our tests."], "values": {"r²SCAN_gap_without_the_coupling_eV": 1.53, "r²SCAN_gap_with_the_coupling_eV": 1.48, "valence_top_at": "near k = (0.24, 0.24, 0)", "conduction_bottom_at": "near k = (0.01, 0.01, 0)", "valence_spin_splitting_meV": 35, "conduction_spin_splitting_meV": 6, "conduction_spin_splitting_coefficient_α_eV_Å": 0.3}, "structure": {"cell": {"a": 6.077, "c": 13.455}, "sites": [["Au", "4e", 0, 0, 0.1041], ["Al", "4d", 0, 0.5, 0.25], ["Te", "8i", 0.2048, 0.2048, 0.368]], "relaxed_in": "r²SCAN+rVV10", "starting_structure": "a calculated one from the Alexandria database"}, "ground_state": {"method": "r²SCAN+rVV10", "program": "dft", "energy_above_hull_meV_per_atom": 58, "magnetic_order": "none"}, "notes_on_the_results": {"notes": ["Without the coupling, neither edge is a threefold level that lies clear of the other bands, so no split-off energy is given.", "Spins at the valence edge: the band's two branches lie 35 meV apart. The edge is a valley away from the k-points at which time reversal makes them meet, so it has no linear coefficient. Of such points the band comes nearest to the edge at Γ, 29 meV lower, near which its branches part by 2αk, with α of 0.13 eV Å across [0 0 1] and next to nothing along it.", "Spins at the conduction edge: the band's two branches lie 6.0 meV apart. The edge lies 0.010 Å⁻¹ from Γ, where time reversal makes them meet, and 1.3 meV lower than the band there. Near Γ they part by 2αk, with a linear coefficient α of 0.30 eV Å across [0 0 1] and next to nothing along it. The spins turn the opposite way to k as k goes round the point, in Dresselhaus's pattern. Their component along any one axis makes up at most 50% of their squared length, with each direction of k weighted by its splitting squared. Rashba's pattern makes up 0% of the spins' squared length, with the same weights.", "The remaining notes are on the crystal's structure and ground state.", "Another structure of this formula, one from OQMD in space group Ibam, lies 50 meV per atom below the crystal."]}, "run_times": {"this_property": ["r²SCAN single point, 2 runs (8 atoms): 8 s (36 k-points) and 14 s (147 k-points) on 4 vCPUs (Intel Xeon).", "r²SCAN single point with band energies, 3 runs (8 atoms, 36 k-points): from 12 s (bands at 11 k-points) to 19 s (bands at 40 k-points) on 4 vCPUs (Intel Xeon), summing to 44 s.", "r²SCAN+SOC single point with band energies (8 atoms, 36 k-points, with a search for the band edges over many further k-points): 52 s on 16 vCPUs (Intel Xeon).", "Together these used 18 vCPU-minutes."]}}